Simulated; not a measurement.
{"material": "amorphous C₅₈H₄₂ at 1.821 g/cm³", "family": "covalent amorphous films", "design": {"base": "C", "second": "H", "second_percent": 42, "third": null, "third_percent": 0, "fourth": null, "fourth_percent": 0, "packing": 74}, "nominal_atomic_percent": {"C": 58.0, "H": 42.0}, "method": "One cell of this glass, which learned potentials quenched from the melt and DFT then relaxed. One cell's values scatter about the glass's. Springs hindered gas molecules from forming while it was hot, and where there is Si they also hinder any O from bonding to C or H. The density is an input. So fast a quench leaves far more dangling bonds than a real film has, and the composition may really crystallise or unmix. VASP then calculated the cells in r²SCAN+rVV10 at one k-point, without spin. A cell counts as relaxed if no force is over 0.15 eV/Å. A learned potential proposes how the ions follow a strain or a field, and directions in which it slides are pinned. That can leave one cell's modulus a fifth too high. The moduli are Voigt's averages, an upper bound. Neighbours are counted within 0.4 Å of the sum of their covalent radii but not across four-membered rings, and their means are over the atoms other than hydrogen. The mean bond length averages each kind of bond's median, and leaves out bonds to hydrogen. The formation energy is from the elements' crystals and molecules, whose runs had their own cutoff and k-meshes, with no correction. The electrons' responses are plain r²SCAN's. The spectrum is of independent electrons on a finer mesh, with the empty bands raised by HSE06's shift. The index is at 633 nm, from ε∞ in a finite field, with that spectrum's dispersion. A defect's absorption can pull a cell's index below √ε∞.", "check_against_measurements": {"summary": "Against measurements on deposited films, at their measured densities, this method's mean error, and its root-mean-square error in a change, were: Young's modulus 15% high and 31% (9 cases, and 4 with no value); index 31% high and 76% (10 cases, and 7 with no value); dielectric constant κ 4% low and 23% (13 cases, and 1 with no value). Over amorphous materials of all sorts, they were 1% high and 2% for 50 bond lengths, and 1% high and 13% for 53 coordination numbers. The index did no better than predicting no change. No formation energy or thermal conductivity was compared.", "properties": {"Young's modulus": {"bar": "missed, with an error in a change of 31%, against a bar of 22% and 143% for predicting no change", "least_change_taken_as_resolved": "37%"}, "dielectric constant κ": {"bar": "missed, with an error in a change of 23%, against a bar of 15% and 40% for predicting no change", "least_change_taken_as_resolved": "27%"}, "mean bond length": {"bar": "missed, with an error in a change of 2.7% among films, against a bar of 2% and 22% for predicting no change", "least_change_taken_as_resolved": "4%"}, "mean coordination number": {"bar": "missed, with an error in a change of 13% (15% among films), against a bar of 10% and 69% for predicting no change", "least_change_taken_as_resolved": "17%"}}, "failed": {"refractive index": "an error in a change of 76%, against a bar of 3.5% and 18% for predicting no change"}}, "atoms_in_the_cell": {"C": 83, "H": 60}, "density_g_per_cm3": 1.821, "youngs_modulus_gpa": 113.088, "mean_coordination": 3.398, "mean_bond_length_angstrom": 1.478, "formation_energy_ev_per_atom": 0.164, "pressure_gpa": 6.474, "bulk_modulus_gpa": 94.219, "shear_modulus_gpa": 43.497, "failures": [], "structure_from_the_learned_potential": {"cubic_cell_side_angstrom": 9.879, "positions_angstrom": {"C": [[8.931, 1.105, 3.338], [5.022, 7.038, 7.965], [1.628, 9.767, 0.092], [1.466, 4.146, 5.253], [4.037, 8.453, 5.885], [7.302, 6.66, 6.91], [8.2, 6.36, 5.764], [4.076, 1.733, 3.881], [0.025, 2.105, 2.841], [6.211, 4.675, 2.665], [5.468, 3.957, 0.454], [1.404, 2.386, 8.711], [9.256, 3.198, 7.381], [0.581, 6.268, 3.703], [3.893, 0.086, 1.184], [9.308, 7.406, 5.711], [2.848, 5.773, 8.278], [4.176, 3.053, 5.913], [0.824, 0.367, 1.129], [3.474, 1.291, 8.954], [9.385, 9.743, 1.198], [6.887, 8.377, 1.516], [0.107, 7.479, 4.387], [7.775, 3.243, 7.346], [8.802, 5.332, 9.854], [4.255, 0.379, 4.333], [9.6, 3.429, 2.807], [1.037, 9.061, 8.907], [1.346, 6.737, 1.325], [1.644, 7.077, 4.408], [9.812, 4.324, 0.406], [4.695, 3.602, 8.097], [9.264, 2.949, 0.02], [4.937, 1.179, 8.612], [3.099, 0.044, 9.788], [9.813, 2.436, 8.577], [1.163, 8.482, 4.106], [7.296, 9.43, 2.354], [1.83, 1.056, 6.844], [7.612, 8.271, 0.344], [5.756, 7.461, 1.776], [4.56, 4.231, 9.279], [2.14, 5.263, 5.971], [6.986, 2.39, 7.984], [3.22, 7.368, 6.43], [7.356, 9.738, 4.674], [5.086, 6.943, 0.659], [5.863, 6.988, 6.669], [8.886, 5.982, 8.693], [6.592, 9.325, 5.927], [5.507, 2.354, 7.816], [6.45, 0.127, 3.395], [5.537, 7.076, 3.212], [8.536, 0.163, 2.281], [5.191, 2.112, 6.356], [5.584, 5.631, 3.663], [3.761, 6.309, 0.694], [5.606, 7.163, 9.206], [7.762, 6.715, 8.171], [3.532, 9.614, 5.406], [2.869, 4.863, 7.107], [9.597, 8.758, 8.883], [2.263, 6.61, 5.629], [0.42, 5.939, 2.242], [6.991, 7.658, 9.047], [3.843, 3.882, 6.983], [3.657, 6.833, 7.628], [7.024, 3.502, 3.192], [5.168, 4.265, 1.713], [8.839, 8.937, 0.171], [1.215, 1.43, 2.156], [5.53, 8.154, 5.684], [1.163, 9.533, 5.117], [8.43, 3.934, 3.612], [0.446, 4.425, 1.893], [5.373, 8.045, 4.153], [8.344, 0.97, 4.556], [2.203, 0.183, 5.801], [3.439, 5.216, 9.558], [2.324, 1.617, 8.022], [3.824, 2.889, 4.565], [5.189, 9.429, 3.755], [2.82, 6.804, 1.522]], "H": [[5.469, 1.119, 9.565], [6.102, 5.569, 4.615], [4.833, 9.446, 1.077], [2.644, 4.628, 0.149], [1.639, 4.109, 4.186], [9.611, 2.731, 6.463], [0.282, 5.426, 4.277], [7.876, 5.412, 0.534], [0.394, 4.199, 5.386], [9.294, 6.294, 1.988], [3.366, 9.521, 2.019], [0.799, 4.513, 9.65], [3.412, 9.051, 9.205], [4.561, 5.317, 3.896], [9.68, 4.194, 7.348], [7.092, 2.764, 2.393], [6.058, 2.151, 5.696], [8.899, 8.373, 5.966], [1.501, 4.121, 1.863], [5.44, 6.09, 6.2], [1.665, 8.765, 8.079], [6.145, 0.273, 6.437], [9.518, 2.217, 0.761], [5.146, 0.242, 8.088], [1.778, 2.83, 9.618], [0.161, 7.201, 6.498], [9.477, 1.393, 8.461], [1.823, 0.998, 2.958], [7.405, 1.603, 8.601], [3.442, 2.106, 9.678], [4.135, 4.415, 1.998], [7.311, 4.001, 6.721], [1.868, 2.163, 1.682], [6.93, 5.272, 2.092], [6.487, 3.717, 0.18], [1.762, 3.196, 5.682], [8.64, 5.366, 5.832], [9.76, 5.863, 8.066], [9.17, 8.313, 8.007], [4.125, 1.113, 1.432], [7.874, 8.821, 4.368], [3.478, 3.727, 3.988], [0.182, 0.002, 5.395], [0.784, 1.298, 6.728], [8.438, 5.016, 3.587], [3.168, 7.516, 2.259], [8.527, 1.647, 5.377], [1.014, 7.771, 1.403], [1.123, 6.466, 0.3], [8.574, 3.65, 4.655], [6.492, 3.032, 4.019], [7.33, 8.939, 6.625], [4.145, 1.875, 2.819], [1.269, 8.799, 3.071], [6.876, 8.541, 8.398], [1.831, 6.129, 8.436], [7.652, 6.404, 4.827], [8.182, 2.985, 0.013], [4.78, 1.116, 6.25], [6.36, 1.199, 3.257]]}}, "structure_relaxed_by_dft": {"cubic_cell_side_angstrom": 9.879, "positions_angstrom": {"C": [[8.949, 1.094, 3.352], [4.982, 7.044, 8.007], [1.63, 9.78, 0.071], [1.471, 4.122, 5.188], [4.025, 8.403, 5.908], [7.282, 6.632, 6.947], [8.154, 6.352, 5.768], [4.071, 1.695, 3.879], [0.036, 2.097, 2.83], [6.216, 4.647, 2.666], [5.47, 3.964, 0.437], [1.498, 2.61, 8.518], [9.231, 3.322, 7.305], [0.553, 6.258, 3.704], [3.907, 0.093, 1.152], [9.296, 7.361, 5.75], [2.796, 5.736, 8.303], [4.131, 3.011, 5.929], [0.838, 0.367, 1.116], [3.486, 1.322, 8.953], [9.393, 9.738, 1.204], [6.891, 8.362, 1.541], [0.095, 7.447, 4.429], [7.751, 3.333, 7.327], [8.786, 5.315, 9.877], [4.272, 0.324, 4.343], [9.604, 3.419, 2.788], [1.022, 9.078, 8.885], [1.29, 6.761, 1.319], [1.624, 7.053, 4.423], [9.84, 4.339, 0.396], [4.684, 3.627, 8.081], [9.386, 2.955, 9.843], [4.976, 1.239, 8.676], [3.105, 0.062, 9.754], [9.877, 2.556, 8.452], [1.14, 8.457, 4.127], [7.317, 9.404, 2.385], [1.904, 1.126, 6.787], [7.613, 8.257, 0.369], [5.736, 7.453, 1.803], [4.552, 4.245, 9.273], [2.068, 5.231, 5.991], [7.001, 2.447, 7.968], [3.198, 7.326, 6.456], [7.365, 9.702, 4.701], [5.047, 6.97, 0.693], [5.844, 6.951, 6.714], [8.878, 6.006, 8.742], [6.593, 9.284, 5.973], [5.516, 2.382, 7.821], [6.478, 0.092, 3.443], [5.546, 7.039, 3.248], [8.556, 0.146, 2.297], [5.169, 2.072, 6.377], [5.582, 5.585, 3.682], [3.724, 6.326, 0.712], [5.568, 7.198, 9.236], [7.743, 6.712, 8.202], [3.531, 9.557, 5.398], [2.725, 4.755, 7.176], [9.582, 8.763, 8.88], [2.22, 6.568, 5.65], [0.391, 5.938, 2.242], [6.967, 7.665, 9.07], [3.795, 3.859, 6.979], [3.618, 6.807, 7.659], [7.024, 3.468, 3.181], [5.173, 4.264, 1.704], [8.834, 8.935, 0.18], [1.231, 1.421, 2.152], [5.538, 8.094, 5.714], [1.155, 9.509, 5.151], [8.426, 3.914, 3.601], [0.455, 4.424, 1.891], [5.433, 7.984, 4.21], [8.379, 0.938, 4.578], [2.215, 0.155, 5.786], [3.416, 5.208, 9.584], [2.385, 1.672, 7.96], [3.823, 2.844, 4.554], [5.214, 9.383, 3.788], [2.77, 6.854, 1.505]], "H": [[5.478, 1.263, 9.648], [6.098, 5.514, 4.637], [4.864, 9.48, 1.032], [2.651, 4.609, 0.215], [1.705, 4.15, 4.13], [9.556, 2.845, 6.376], [0.252, 5.411, 4.277], [7.851, 5.342, 0.552], [0.393, 4.114, 5.273], [9.249, 6.261, 1.992], [3.387, 9.501, 1.979], [0.824, 4.599, 9.661], [3.412, 9.073, 9.156], [4.556, 5.268, 3.898], [9.642, 4.327, 7.25], [7.092, 2.731, 2.374], [6.032, 2.075, 5.707], [8.917, 8.34, 6.027], [1.517, 4.133, 1.872], [5.436, 6.03, 6.27], [1.643, 8.792, 8.043], [6.129, 0.23, 6.477], [9.773, 2.212, 0.637], [5.235, 0.276, 8.218], [1.871, 3.083, 9.416], [0.145, 7.098, 6.528], [9.61, 1.496, 8.316], [1.831, 0.97, 2.953], [7.454, 1.647, 8.553], [3.408, 2.133, 9.684], [4.144, 4.473, 1.974], [7.24, 4.099, 6.742], [1.886, 2.16, 1.682], [6.933, 5.265, 2.106], [6.486, 3.701, 0.155], [1.789, 3.164, 5.589], [8.558, 5.341, 5.76], [9.788, 5.939, 8.151], [9.146, 8.303, 8.012], [4.116, 1.128, 1.409], [7.9, 8.786, 4.414], [3.52, 3.691, 3.956], [0.179, 9.853, 5.46], [0.893, 1.473, 6.597], [8.42, 4.999, 3.577], [3.105, 7.596, 2.223], [8.602, 1.584, 5.42], [0.93, 7.786, 1.404], [1.07, 6.49, 0.292], [8.576, 3.638, 4.645], [6.494, 2.992, 4.007], [7.329, 8.894, 6.678], [4.06, 1.815, 2.808], [1.241, 8.801, 3.096], [6.878, 8.565, 8.441], [1.795, 6.136, 8.496], [7.591, 6.477, 4.844], [8.303, 2.874, 0.05], [4.735, 1.078, 6.34], [6.368, 1.165, 3.293]]}}, "run_times": ["melt and quenches on learned NEPs in LAMMPS, and an anneal on PET-MAD-S 1.6, 6 runs (142 to 143 atoms): 5,370 to 9,064 s each on 4 vCPUs (AMD EPYC, Intel Xeon).", "r²SCAN+rVV10 relaxation in VASP, 5 runs (142 to 143 atoms): 400 to 888 s each on 16 vCPUs (AMD EPYC).", "a step, with no result, 3 runs: 49 to 3,468 s each on 16 vCPUs (AMD EPYC, Intel Xeon).", "r²SCAN+rVV10 elastic constants in VASP, 5 runs (142 to 143 atoms): 549 to 1,435 s each on 16 vCPUs (AMD EPYC, Intel Xeon).", "HSE06 levels in VASP, 3 runs (143 atoms): 138 to 571 s each on 16 vCPUs (AMD EPYC, Intel Xeon).", "r²SCAN optical spectrum in VASP, 3 runs (143 atoms): 264 to 379 s each on 16 vCPUs (AMD EPYC, Intel Xeon)."]}